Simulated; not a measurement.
{"formula": "ZnC4N2S4O8F12", "space_group": "P2_1/c", "property": "surface energy and band edges", "of": {"face": "(1 0 -1)", "termination": "F (out of OF), with F (out of NF) at 0.48 Å, C at 0.93 Å, F at 1.22 Å, O at 2.03 Å, SF at 2.40 Å, O at 2.83 Å, N (out of NF) at 3.41 Å, CF at 3.64 Å, O (out of OF) at 3.96 Å, F at 4.16 Å, O at 4.49 Å, S at 4.61 Å, Zn at 4.71 Å, S at 4.82 Å, O at 4.93 Å, F at 5.26 Å, OF at 5.50 Å, CF at 5.78 Å, NF at 6.02 Å, C at 6.47 Å, O at 6.59 Å, F at 6.76 Å, SF at 7.02 Å, O at 7.40 Å, O at 7.57 Å, SF at 7.94 Å, F at 8.20 Å, O at 8.37 Å, C at 8.49 Å, NF at 8.94 Å, CF at 9.18 Å, OF at 9.46 Å and F at 9.70 Å beneath it as cut"}, "method": {"name": "r²SCAN+rVV10 on a slab, with HSE06 for the band edges that are marked so", "program": "dft", "known_error": "In our tests on ten faces, ionisation energies were on average 0.4 eV off in HSE06 and 0.8 in r²SCAN, and up to 1.1 and 1.7 too low (MgO), and seven faces' affinities 0.3 and 0.4 eV off on average, and up to 0.9 and 1.2; the surface energy is untested."}, "notes": ["Layers, chains or molecules can stay where the learned potential left them, with forces under the limit, so the outer atoms' moves are unsure.", "The cut isn't flat, but goes round some atoms.", "The cut breaks no bond between nearest neighbours.", "The slab is bare and stoichiometric. A learned potential (PET-OMat) chose its cut and starting positions, from which r²SCAN+rVV10 relaxed it, with its middle held. A reconstruction may have been missed.", "The remaining notes are on the crystal's structure and ground state.", "The gap in r²SCAN+rVV10 is typically 20 to 30% too narrow, by our tests."], "caution": "Some of these results are doubtful; see the notes after them.", "values": {"surface_energy_J_per_m2": 0.12, "ionisation_energy_eV": 8.21, "electron_affinity_eV": 1.81, "ionisation_energy_hse06_eV": 9.02, "electron_affinity_hse06_eV": 1.39, "gap_at_face_eV": 6.4, "tensile_surface_stress_averaged_over_directions_N_per_m": -0.1, "outer_atoms_move_out_from_slab_middle_A": {"F": -0.06}}, "structure": {"cell": {"a": 11.306, "b": 5.009, "c": 15.969, "beta": 122.28}, "sites": [["Zn", "2a", 0, 0, 0], ["C", "4e", 0.1792, 0.0479, 0.7772], ["C", "4e", 0.3976, 0.0951, 0.5561], ["N", "4e", 0.2795, 0.0868, 0.6619], ["S", "4e", 0.14, 0.4973, 0.1494], ["S", "4e", 0.3096, 0.1989, 0.1033], ["O", "4e", 0.0182, 0.1706, 0.5862], ["O", "4e", 0.1128, 0.7176, 0.6326], ["O", "4e", 0.1817, 0.11, 0.0121], ["O", "4e", 0.4078, 0.0014, 0.1656], ["F", "4e", 0.0693, -0.0273, 0.7805], ["F", "4e", 0.2065, 0.1966, 0.3017], ["F", "4e", 0.2888, 0.6, 0.3386], ["F", "4e", 0.312, 0.595, 0.9967], ["F", "4e", 0.4306, 0.2438, 0.005], ["F", "4e", 0.5126, 0.511, 0.1306]], "relaxed_in": "r²SCAN+rVV10", "starting_structure": "a measured one from the Crystallography Open Database", "slab": {"atoms": 124, "thickness_A": 22.1, "surface_cell": {"a": 5.01, "b": 13.78, "gamma": 90.0}}}, "ground_state": {"method": "r²SCAN+rVV10", "program": "dft", "energy_above_hull_meV_per_atom": 233, "magnetic_order": "none"}, "notes_on_the_results": {"notes": ["The gap is wider than any in our tests, so the band edges may be off by more than in those.", "The remaining notes are on the crystal's structure and ground state.", "The crystal's relaxation moved far from the starting structure.", "Its volume ends 8% smaller than in the measured structure from which it began. The calculation leaves out thermal and zero-point expansion."]}, "run_times": {"this_property": ["The learned potential PET-OMat, first guess at the structure, which DFT may not use (62 atoms): 19 s on 4 vCPUs (AMD EPYC).", "The learned potential PET-OMat, screening and relaxations of candidate slabs, 4 runs: from 5.3 min (at most 128 atoms, 1 face) to 35 min (at most 200 atoms, 8 faces) on 16 vCPUs (AMD EPYC), summing to 61 min.", "r²SCAN+rVV10 relaxation in a fixed cell, 6 runs (8 k-points, cell with vacuum): from 52 s (62 atoms, 7 steps) to 3.2 min (124 atoms, 16 steps) on 16 vCPUs (AMD EPYC), summing to 11 min.", "r²SCAN+rVV10 single point, 12 runs: from 12 s (62 atoms, 24 k-points) to 94 s (186 atoms, 8 k-points, cell with vacuum) on 16 vCPUs (AMD EPYC), summing to 6.8 min.", "r²SCAN+rVV10 single point with band energies, 5 runs: from 8 s (62 atoms, 8 k-points, bands at 1 k-point) to 5.2 min (186 atoms, 8 k-points, bands at 18 k-points, cell with vacuum) on 16 vCPUs (AMD EPYC), summing to 9.8 min.", "HSE06 single point with band energies (62 atoms, 8 k-points, bands at 1 k-point): 37 s on 32 vCPUs (AMD EPYC).", "HSE06 single point, 3 runs (cell with vacuum): from 58 s (62 atoms, 3 k-points) to 2.6 min (124 atoms, 3 k-points) on 16 vCPUs (AMD EPYC), summing to 5.1 min.", "Together these used 25 vCPU-hours.", "These runs were for 3 cuts of its faces together."]}}